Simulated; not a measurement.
{"formula": "UIr3B2", "space_group": "P6/mmm", "property": "altermagnetism and spin splitting", "method": {"name": "r²SCAN", "program": "dft", "known_error": "Its classing of a given order agreed with a second analysis for all 137 antiferromagnets in our tests, so it is as sure as the calculated order and structure."}, "notes": ["The values leave out spin–orbit coupling.", "The remaining notes are on the crystal's structure and ground state.", "A partly filled 5f shell has several states in r²SCAN, and a calculation can end in one that is up to 0.1 eV per atom above the lowest, with another gap and another ranking of the magnetic orders. In our tests, r²SCAN's volumes for metals with moments on uranium ran from 4% too small to 7% too large.", "The moments on uranium are the spins alone, without the orbital moment, which opposes the spin and is usually as large or larger. The real moments on uranium, and their order, may be quite different, and in many such metals they vanish.", "DFT can miss strong correlation in the 5f bands of uranium, so the real states at the Fermi level may be quite different.", "r²SCAN can give a metal moments that are too large, or that the real one lacks, and can choose the wrong order."], "caution": "The crystal's structure or ground state is in some doubt; see the notes after the results.", "structure": {"cell": {"a": 5.418, "c": 3.194}, "sites": [["U", "1a", 0, 0, 0], ["Ir", "3g", 0.5, 0, 0.5], ["B", "2c", "1/3", "2/3", 0]], "relaxed_in": "r²SCAN", "starting_structure": "a measured one from the Crystallography Open Database"}, "values": {"is_altermagnet": false, "largest_spin_moment_within_a_sphere_μB": 2.08}, "ground_state": {"method": "r²SCAN", "program": "dft", "energy_above_hull_meV_per_atom": 0, "magnetic_order": "antiferromagnetic", "kind_of_order_is_decided_in_this_method": false}, "notes_on_the_results": {"notes": ["In the calculated order, spins are parallel out to 3.19 Å, and opposed in 2/3 of the U–U pairs at 5.42 Å and in 2/3 at 6.29 Å. The real crystal's pattern can be another.", "It isn't an altermagnet, since a translation takes one spin's atoms to the other's, which makes the two spins' bands the same at every k-point. None of the orders that were searched is one.", "The remaining notes are on the crystal's structure and ground state.", "The magnetic order is undecided, since the lowest states are too close to rank with confidence."]}}